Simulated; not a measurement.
{"formula": "La4IrZn3", "space_group": "P4/mmm", "property": "relaxed structure and formation energy", "method": {"name": "r²SCAN", "program": "dft", "known_error": "On alloys and other crystals with few anions or none in our tests, it missed measured formation enthalpies by 0.05 eV per atom and volumes by 1.5% on average. Its competing phases and elements may have used any of our builds. Put on one zero, their energies agreed within 0.13 meV per atom in nine of ten, but about one magnetic run in fifty ended in another state."}, "notes": ["A learned potential took the relaxation's first steps, and DFT finished it. No distortion of lower symmetry was looked for, except any that an order of spins or orbitals brings, so the crystal may be unstable against one.", "In our tests the cohesive energies of 22 transition metals missed by 0.4 eV per atom on average, and a compound carries its elements' errors in proportion.", "The states at the Fermi level are averaged over about 0.1 eV.", "A label such as La1 counts that element's sites, in the structure's order.", "The formation energy is relative to double hcp La, fcc Ir and hcp Zn.", "Our list of phases has no other structure of this formula, so none was compared."], "values": {"formation_energy_eV_per_atom": -0.417, "energy_above_hull_meV_per_atom": 75, "cohesive_energy_eV_per_atom": 3.83, "band_gap_eV": 0.0, "states_at_fermi_level_per_eV_per_atom": 0.85, "unenhanced_sommerfeld_coefficient_mJ_per_K2_per_mol_of_atoms": 2.0, "density_g_per_cm3": 7.62, "volume_Å3_per_atom": 25.7, "magnetic_order": "antiferromagnetic", "kind_of_order_is_decided_in_this_method": true, "net_moment_μB_per_formula_unit": 0.0, "dimensions_of_bonding": 3, "is_polar": false, "nearest_neighbours_Å": {"La–Ir": 3.11, "La–Zn": 3.21}, "neighbours": {"La1": "4 Ir at 3.11 Å, 6 La (1 at 3.33, 4 at 3.71 and 1 at 3.91 Å) and 4 Zn at 3.33 Å", "La2": "8 Zn (4 at 3.21 and 4 at 3.24 Å) and 6 La (4 at 3.71, 1 at 3.80 and 1 at 3.91 Å)", "Ir": "8 La at 3.11 Å [cube]", "Zn1": "8 La at 3.24 Å", "Zn2": "8 La (4 at 3.21 and 4 at 3.33 Å)"}, "shortest_distances_of_other_pairs_Å": {"Ir–Ir": 3.71, "Zn–Zn": 3.71, "Ir–Zn": 3.72}, "lowest_mixture_of_other_formulas": [{"formula": "LaZn2", "space_group": "Imma", "share_of_atoms": 0.5, "formation_energy_eV_per_atom": -0.4, "structure_is_from": "the Materials Project"}, {"formula": "La7Ir3", "space_group": "P6_3mc", "share_of_atoms": 0.417, "formation_energy_eV_per_atom": -0.635, "structure_is_from": "the Materials Project"}, {"formula": "LaZn", "space_group": "Pm-3m", "share_of_atoms": 0.083, "formation_energy_eV_per_atom": -0.329, "structure_is_from": "the Materials Project"}], "energy_above_that_mixture_meV_per_atom": 75}, "structure": {"cell": {"a": 3.709, "c": 14.947}, "sites": [["La", "2g", 0, 0, 0.1114], ["La", "2g", 0, 0, 0.3729], ["Ir", "1c", 0.5, 0.5, 0], ["Zn", "1d", 0.5, 0.5, 0.5], ["Zn", "2h", 0.5, 0.5, 0.249]], "relaxed_in": "r²SCAN", "before_relaxation": {"source": "a guess, made by putting other elements into a known structure and scaling its cell", "space_group": "P4/mmm", "cell": {"a": 3.731, "c": 14.751}, "sites": [["La", "2g", 0, 0, 0.1158], ["La", "2g", 0, 0, 0.3723], ["Ir", "1c", 0.5, 0.5, 0], ["Zn", "1d", 0.5, 0.5, 0.5], ["Zn", "2h", 0.5, 0.5, 0.2471]]}}, "notes_on_the_results": {"notes": ["The hull is built from a list of measured and predicted phases of these elements, in the same method. Most of those were relaxed by a learned potential and then loosely by DFT, which in a few left the potential's cell as it was. Unlike the crystal, the competing phases and elements weren't searched for opposed orders of spins that no one atom holds, which could lower some of them.", "Each spin is spread over several atoms or lies between them. The spin density's absolute value adds up to 0.51 μB per formula unit, and the moments within atomic spheres, without their signs, to 0.23. The state that counts as parallel spins has a net moment of 0.43 μB per formula unit. DFT often gives a metal weak moments that the real one lacks, so this one's may not be real.", "Its bands and formation energy have no values with spin–orbit coupling, since the run with it ended with other moments than the run without, which may or may not be the coupling's doing. Those runs have no gap, with the coupling or without it."]}, "run_times": {"relaxation_and_ground_state": ["The learned potential PET-MAD, first guess at the structure, which DFT may not use (8 atoms): 8 s on 4 vCPUs (AMD EPYC).", "r²SCAN single point, 10 runs: from 5 s (8 atoms, 196 k-points, light settings) to 40 s (8 atoms, 484 k-points, spin-polarised) on 4 vCPUs (AMD EPYC), summing to 3.5 min.", "r²SCAN single point (16 atoms, 100 k-points, spin-polarised, light settings): 14 s on 16 vCPUs (AMD EPYC).", "r²SCAN relaxation (8 atoms, 196 k-points, spin-polarised, 4 steps): 15 s on 16 vCPUs (AMD EPYC).", "r²SCAN single point, 16 runs (spin-polarised): from 9 s (8 atoms, 100 k-points, light settings) to 5.7 min (8 atoms, 972 k-points) on 4 vCPUs (Intel Xeon), summing to 23 min.", "r²SCAN single point with band energies (8 atoms, 484 k-points, bands at 123 k-points, spin-polarised): 3.2 min on 4 vCPUs (Intel Xeon).", "r²SCAN single point with density of states (8 atoms, 98 k-points, 784-point k-mesh for the density of states, spin-polarised): 41 s on 4 vCPUs (AMD EPYC).", "r²SCAN+SOC single point with density of states (8 atoms, 98 k-points, 784-point k-mesh for the density of states): 21 min on 4 vCPUs (Intel Xeon).", "Together these used 3.6 vCPU-hours."]}}